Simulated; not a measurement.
{"formula": "(H3O)Sc(H5O2)F5·2H2O", "space_group": "Pc", "property": "relaxed structure and formation energy", "method": {"name": "r²SCAN+rVV10", "program": "dft", "known_error": "On molecular and organic crystals with hydrogen in our tests, none with a Hubbard U, it put 14 formation energies 0.1 eV per atom below their measured enthalpies, and made volumes 5% too small, on average. Its competing phases and elements may have used any of our builds. Put on one zero, their energies agreed within 0.13 meV per atom in nine of ten, but about one magnetic run in fifty ended in another state."}, "notes": ["A learned potential took the relaxation's first steps, and DFT finished it. No distortion of lower symmetry was looked for, except any that an order of spins or orbitals brings, so the crystal may be unstable against one.", "The hull is built from a list of measured and predicted phases of these elements, in the same method. Most of those were relaxed by a learned potential and then loosely by DFT, which in a few left the potential's cell as it was.", "In our tests the cohesive energies of 22 transition metals missed by 0.4 eV per atom on average, and a compound carries its elements' errors in proportion.", "The formation energy leaves out zero-point energy, which matters with so much hydrogen.", "A label such as O1 counts that element's sites, in the structure's order.", "Our list of phases has no other structure of this formula, so none was compared.", "The gap in r²SCAN+rVV10 is typically 20 to 30% too narrow, by our tests."], "values": {"formation_energy_eV_per_atom": -1.757, "energy_above_hull_meV_per_atom": 0, "cohesive_energy_eV_per_atom": 3.97, "band_gap_eV": 6.64, "gap_is_direct": false, "least_direct_gap_eV": 6.68, "density_g_per_cm3": 1.89, "volume_Å3_per_atom": 8.89, "magnetic_order": "none", "dimensions_of_bonding": 1, "is_polar": true, "nearest_neighbours_Å": {"O–H": 0.98, "H–F": 1.5, "Sc–F": 1.99}, "neighbours": {"Sc": "6 F at 1.99 to 2.03 Å [ScF₆ octahedron, angles 87 to 93°]", "O1 and O5": "3 H (2 at 0.99 to 1.00 and 1 at 1.17 to 1.24 Å)", "O2": "3 H (1 at 1.00, 1 at 1.02 and 1 at 1.07 Å)", "O3": "2 H at 0.98 Å (106° apart)", "O4": "3 H (2 at 0.98 and 1 at 1.39 Å)", "H1, H2, H3, H4, H8, H9, H10 and H11": "1 O at 0.98 to 1.00 Å, facing 1 F at 1.50 to 1.71 Å (O–H···F 172 to 176°)", "H5": "1 O at 1.02 Å, facing 1 O at 1.59 Å (O–H···O 176°)", "H6": "2 O at 1.07 and 1.39 Å (180° apart)", "H7": "1 O at 0.98 Å, facing 1 O at 1.87 Å (O–H···O 178°)", "H12": "2 O at 1.17 and 1.24 Å (179° apart)", "F1, F2, F3 and F4": "1 H at 1.50 to 1.60 Å (bonded to another atom) and 1 Sc at 1.99 to 2.02 Å", "F5": "2 Sc at 2.01 and 2.03 Å (178° apart)"}, "lowest_mixture_of_other_formulas": [{"formula": "(H3O)F", "space_group": "Pnma", "share_of_atoms": 0.435, "formation_energy_eV_per_atom": -1.363, "structure_is_from": "the Materials Project"}, {"formula": "H2O", "space_group": "R-3", "share_of_atoms": 0.391, "formation_energy_eV_per_atom": -1.067, "structure_is_from": "the Materials Project"}, {"formula": "ScF3", "space_group": "Pnma", "share_of_atoms": 0.174, "formation_energy_eV_per_atom": -4.28, "structure_is_from": "the Materials Project"}], "energy_above_that_mixture_meV_per_atom": -2}, "structure": {"cell": {"a": 7.83, "b": 4.033, "c": 13.546, "beta": 107.16}, "sites": [["Sc", "2a", -0.0005, 0.0027, -0.0011], ["O", "2a", 0.1466, 0.3973, 0.7797], ["O", "2a", 0.4656, 0.3278, 0.168], ["O", "2a", 0.4969, 0.3541, 0.5068], ["O", "2a", 0.5252, 0.3259, 0.8246], ["O", "2a", 0.8453, 0.3969, 0.217], ["H", "2a", 0.1711, 0.2458, 0.7282], ["H", "2a", 0.1707, 0.2644, 0.8438], ["H", "2a", 0.3486, 0.2081, 0.1551], ["H", "2a", 0.3939, 0.2055, 0.4799], ["H", "2a", 0.4731, 0.4569, 0.1049], ["H", "2a", 0.4919, 0.4778, 0.2364], ["H", "2a", 0.5178, 0.4363, 0.8876], ["H", "2a", 0.6031, 0.2114, 0.5283], ["H", "2a", 0.6411, 0.2127, 0.8404], ["H", "2a", 0.8262, 0.2586, 0.1537], ["H", "2a", 0.8281, 0.2436, 0.271], ["H", "2a", 0.9908, 0.4999, 0.2469], ["F", "2a", 0.1811, 0.0068, 0.1398], ["F", "2a", 0.2074, 0.0237, 0.9415], ["F", "2a", 0.7951, 0.0179, 0.0599], ["F", "2a", 0.8259, 0.0024, 0.8575], ["F", "2a", 1.0004, 0.4952, 0.501]], "relaxed_in": "r²SCAN+rVV10", "before_relaxation": {"source": "a guess, made by putting other elements into another crystal's structure, and relaxing or resizing it with learned potentials", "space_group": "Pc", "cell": {"a": 8.011, "b": 4.047, "c": 13.847, "beta": 107.79}, "sites": [["Sc", "2a", 0, 0.0179, 0], ["O", "2a", 0.1428, 0.3801, 0.7781], ["O", "2a", 0.4641, 0.3289, 0.1661], ["O", "2a", 0.4962, 0.3413, 0.5079], ["O", "2a", 0.5294, 0.3346, 0.8225], ["O", "2a", 0.853, 0.3801, 0.2207], ["H", "2a", 0.1661, 0.2304, 0.7277], ["H", "2a", 0.1663, 0.2509, 0.8415], ["H", "2a", 0.3476, 0.2126, 0.1529], ["H", "2a", 0.3947, 0.1942, 0.482], ["H", "2a", 0.4711, 0.4601, 0.1054], ["H", "2a", 0.4928, 0.4735, 0.2338], ["H", "2a", 0.5183, 0.4414, 0.8832], ["H", "2a", 0.6002, 0.2, 0.528], ["H", "2a", 0.6437, 0.224, 0.8403], ["H", "2a", 0.8328, 0.2464, 0.1574], ["H", "2a", 0.8386, 0.2275, 0.2744], ["H", "2a", 0.9893, 0.4959, 0.247], ["F", "2a", 0.1835, 0.0191, 0.1385], ["F", "2a", 0.2015, 0.032, 0.9426], ["F", "2a", 0.802, 0.0295, 0.0616], ["F", "2a", 0.8277, 0.0115, 0.86], ["F", "2a", 0.9999, 0.4807, 0.5025]]}}, "notes_on_the_results": {"notes": ["Through its 6 F, Sc shares corners with 2 Sc (Sc–F–Sc 178°). That count leaves out O.", "The strongest bonds, judged by their lengths, form chains and separate H₅O₂ and H₂O groups, and the shortest contact between those is H–F at 1.50 Å. Between atoms other than H it is O–F at 2.51 Å.", "The formation energy is relative to hcp Sc (ferromagnetic in r²SCAN+rVV10, unlike the real metal; the moments lower that metal by about 40 meV per Sc atom), O₂ molecules, H₂ molecules and F₂ molecules.", "The ScF₃ in the mixture lies 9 meV per atom below a measured form, which is in space group Pm-3m (COD 4127282).", "The relaxed crystal is itself among the listed phases, one built by analogy with a form of AlO₅H₁₂F₅.", "No moments survive from a start with parallel spins.", "The band gap is indirect, from the zone-boundary point k = (0.5, 0.5, 0) to the zone-boundary point k = (0.5, 0, −0.5). The least direct gap lies at Γ. Here k is in the reciprocal axes of the conventional cell."]}, "run_times": {"relaxation_and_ground_state": ["The learned potential PET-MAD, first guess at the structure, which DFT may not use (46 atoms): 24 s on 4 vCPUs (AMD EPYC).", "r²SCAN+rVV10 single point (46 atoms, 24 k-points, spin-polarised): 21 s on 16 vCPUs (Intel Xeon).", "r²SCAN+rVV10 relaxation, 2 runs (46 atoms): 15 s (24 k-points, 10 steps) and 42 s (100 k-points, 2 steps) on 16 vCPUs.", "r²SCAN+rVV10 single point with band energies, 3 runs (46 atoms, 24 k-points): from 14 s (bands at 11 k-points) to 31 s (bands at 74 k-points) on 16 vCPUs (Intel Xeon), summing to 62 s.", "Together these used 39 vCPU-minutes."]}}